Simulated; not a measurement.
{"formula": "CdAl4As4S", "space_group": "R3m", "property": "shifts of the vibrations at Γ with pressure", "method": {"name": "harmonic modes at Γ, from force constants by perturbation theory in r²SCAN, in cells with 2% less and more volume, with the shape and atoms relaxed", "program": "The DFT code, with our own scripts for the modes and their slopes", "known_error": "In our tests on 14 insulators without moments, half of 62 measured slopes, all under 10 cm⁻¹ per GPa, were met within 0.4, and nine in ten within 1.1."}, "notes": ["A Grüneisen parameter is −d ln ν/d ln V, and a slope is that times the frequency over the bulk modulus, both at zero pressure and 0 K.", "Under 50 cm⁻¹ neither a Grüneisen parameter nor a slope counts as a value, since a small error in the forces can change them much.", "In our tests, two codes' Grüneisen parameters differed by up to 0.15 for lines above 170 cm⁻¹, and mostly by up to 0.4 for those from 90 to 150, and none under 90 was compared. For a line near 90 cm⁻¹ that pressure softens fast, they were −5.9 and −4.4.", "Polar modes are taken at their transverse frequencies.", "The remaining notes are on the crystal's structure and ground state.", "The gap in r²SCAN is typically 20 to 30% too narrow, by our tests."], "structure": {"cell": {"a": 4.029, "c": 49.662}, "sites": [["Cd", "3a", 0, 0, 0], ["Al", "3a", 0, 0, 0.1995], ["Al", "3a", 0, 0, 0.4012], ["Al", "3a", 0, 0, 0.5988], ["Al", "3a", 0, 0, 0.8002], ["As", "3a", 0, 0, 0.1498], ["As", "3a", 0, 0, 0.549], ["As", "3a", 0, 0, 0.7505], ["As", "3a", 0, 0, 0.948], ["S", "3a", 0, 0, 0.3555]], "relaxed_in": "r²SCAN", "starting_structure": "a calculated one, made by putting other elements into a structure from the Materials Project or the Crystallography Open Database and relaxing it with the learned potential PET-OMat"}, "values": {"highest_mode_slope_cm-1_per_GPa": 6.8, "highest_mode_gruneisen_parameter": 1.08, "least_gruneisen_parameter_of_modes_from_50_cm-1": -1.0, "modes": [{"frequency_cm-1": 42, "symmetry": "E", "allowed_in": "Raman and infrared", "gruneisen_parameter": null, "slope_cm-1_per_GPa": null, "kinetic_energy_and_motion": "Cd 49%, As 31%"}, {"frequency_cm-1": 52, "symmetry": "E", "allowed_in": "Raman and infrared", "gruneisen_parameter": -0.3, "slope_cm-1_per_GPa": -0.2, "kinetic_energy_and_motion": "As 67%, Al 23%"}, {"frequency_cm-1": 67, "symmetry": "E", "allowed_in": "Raman and infrared", "gruneisen_parameter": -0.9, "slope_cm-1_per_GPa": -0.8, "kinetic_energy_and_motion": "As 70%, Al 24%"}, {"frequency_cm-1": 77, "symmetry": "E", "allowed_in": "Raman and infrared", "gruneisen_parameter": -1.0, "slope_cm-1_per_GPa": -1.0, "kinetic_energy_and_motion": "As 74%, Al 25%"}, {"frequency_cm-1": 106, "symmetry": "A1", "allowed_in": "Raman and infrared", "gruneisen_parameter": 0.9, "slope_cm-1_per_GPa": 1.4, "kinetic_energy_and_motion": "As 52%, Cd 37%"}, {"frequency_cm-1": 124, "symmetry": "A1", "allowed_in": "Raman and infrared", "gruneisen_parameter": 1.1, "slope_cm-1_per_GPa": 2.0, "kinetic_energy_and_motion": "As 65%, Al 22%"}, {"frequency_cm-1": 188, "symmetry": "A1", "allowed_in": "Raman and infrared", "gruneisen_parameter": 0.99, "slope_cm-1_per_GPa": 2.6, "kinetic_energy_and_motion": "As 73%"}, {"frequency_cm-1": 218, "symmetry": "A1", "allowed_in": "Raman and infrared", "gruneisen_parameter": 1.36, "slope_cm-1_per_GPa": 4.1, "kinetic_energy_and_motion": "As 78%"}, {"frequency_cm-1": 224, "symmetry": "E", "allowed_in": "Raman and infrared", "gruneisen_parameter": 1.64, "slope_cm-1_per_GPa": 5.1, "kinetic_energy_and_motion": "S 84%, Cd 15%"}, {"frequency_cm-1": 251, "symmetry": "A1", "allowed_in": "Raman and infrared", "gruneisen_parameter": 0.68, "slope_cm-1_per_GPa": 2.4, "kinetic_energy_and_motion": "S 42%, As 26%, Al 24%"}, {"frequency_cm-1": 347, "symmetry": "E", "allowed_in": "Raman and infrared", "gruneisen_parameter": 1.4, "slope_cm-1_per_GPa": 6.7, "kinetic_energy_and_motion": "Al 75%, As 25%"}, {"frequency_cm-1": 349, "symmetry": "E", "allowed_in": "Raman and infrared", "gruneisen_parameter": 1.35, "slope_cm-1_per_GPa": 6.5, "kinetic_energy_and_motion": "Al 74%, As 26%"}, {"frequency_cm-1": 353, "symmetry": "E", "allowed_in": "Raman and infrared", "gruneisen_parameter": 1.29, "slope_cm-1_per_GPa": 6.3, "kinetic_energy_and_motion": "Al 74%, As 26%"}, {"frequency_cm-1": 357, "symmetry": "E", "allowed_in": "Raman and infrared", "gruneisen_parameter": 1.23, "slope_cm-1_per_GPa": 6.1, "kinetic_energy_and_motion": "Al 74%, As 26%"}, {"frequency_cm-1": 359, "symmetry": "A1", "allowed_in": "Raman and infrared", "gruneisen_parameter": 1.09, "slope_cm-1_per_GPa": 5.4, "kinetic_energy_and_motion": "Al 81%, As 19%"}, {"frequency_cm-1": 370, "symmetry": "A1", "allowed_in": "Raman and infrared", "gruneisen_parameter": 1.06, "slope_cm-1_per_GPa": 5.4, "kinetic_energy_and_motion": "Al 87%"}, {"frequency_cm-1": 378, "symmetry": "A1", "allowed_in": "Raman and infrared", "gruneisen_parameter": 1.01, "slope_cm-1_per_GPa": 5.3, "kinetic_energy_and_motion": "Al 82%, As 18%"}, {"frequency_cm-1": 457, "symmetry": "A1", "allowed_in": "Raman and infrared", "gruneisen_parameter": 1.08, "slope_cm-1_per_GPa": 6.8, "kinetic_energy_and_motion": "Al 61%, S 37%; stretches Al–S"}], "bulk_modulus_GPa": 73, "percent_change_of_axes_for_1_percent_of_volume": {"a": 0.34, "c": 0.31}}, "ground_state": {"method": "r²SCAN", "program": "dft", "energy_above_hull_meV_per_atom": 0, "magnetic_order": "none"}, "notes_on_the_results": {"notes": ["A separate calculation of its harmonic spectrum, by frozen waves, found no imaginary mode at its own wavevectors."]}, "run_times": {"this_property": ["r²SCAN relaxation in a fixed cell, 5 runs (10 atoms, 196 k-points): from 12 s (2 steps) to 35 s (4 steps) on 16 vCPUs (Intel Xeon), summing to 97 s.", "r²SCAN DFPT Γ-point phonons with their ground state, 3 runs (10 atoms, 100 k-points): 15 to 52 s each on 16 vCPUs, summing to 82 s.", "Together these used 48 vCPU-minutes."]}}